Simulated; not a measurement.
{"property": "migration barrier, by several methods", "host": "Al2O3", "host_structure": "corundum", "defect": "interstitial P", "charge": 5, "unpaired_electrons": 0, "definition": "The highest point of the lowest path that was found on which the guest can travel without end in at least one direction, counted from the defect's lowest form (a form is a relaxed local minimum), at a fixed charge and spin. As for diffusion in equilibrium, the path needn't pass through that form, though a guest that starts there has to get out of it first. The guest may take a host atom's site while that atom stays beside it (within 3.3 Å for the lowest form, unless the path has a lower one, and about 4.7 Å on the way, or 0.3 Å more in the larger cell). It leaves out the energy to form the defect, and any trapping at others. That path is r²SCAN's, for travel in all three dimensions. A rough first look in r²SCAN tried the charges +5, +3, +1 and −1. This one was taken as the lowest of those over part of the gap. It needn't be the stable one at a given Fermi level.", "in_every_method": "The structures are r²SCAN's, in fixed supercells on the host's r²SCAN lattice, and the other methods' values are at those. A method shares the doubts of those that it builds on. There is no zero-point, thermal or spin–orbit term, and the two functionals have no added dispersion term. The values are for supercells with no spin polarisation, and a state with opposite moments on two parts of the defect can be lower. A charged cell has a uniform background, and no correction, which would nearly cancel in a barrier.", "check_against_measurements": "The only measured barriers of interstitials in oxides were of H, Li and He in TiO₂, SnO₂ and In₂O₃. The methods agreed far better with each other than with those. The search can miss a lower form or path, which no later method would mend, and a measured barrier can include trapping or be along a harder direction.", "methods": [{"method": "r²SCAN", "program": "dft", "how": "Plane-wave PAW DFT, on the host's r²SCAN lattice, with the supercell fixed and all atoms free. Forms were relaxed from many starts and joined by climbing-image elastic bands, in r²SCAN at 420 eV, in 80 sites with one mean-value k-point. The search then went on from its low forms and hops in 270 sites with the Γ point. In all it took 155 relaxations and 139 bands in r²SCAN. r²SCAN's barrier is from single points on the deciding structures, at 520 eV with one mean-value k-point. Those runs were made earlier, and aren't among the times below.", "known_error": "It missed 5 measured barriers in oxides by 0.42 eV on average (at worst 1.16 too low).", "doubts": ["Some of these results are doubtful; see the notes after them."], "barrier_eV": 3.81, "notes_on_the_results": {"doubts": ["r²SCAN's barrier changed by +0.91 eV from the smaller supercell to the larger, so it may not be converged in the cell's size."]}}, {"method": "HSE06", "program": "dft", "how": "r²SCAN's value, plus the change from r²SCAN to HSE06 in self-consistent single points, in 80 sites at 520 eV with one mean-value k-point.", "known_error": "It missed 5 measured barriers in oxides by 0.44 eV on average (at worst 1.17 too low).", "doubts": ["Some of these results are doubtful; see the notes after them."], "barrier_eV": 3.7, "notes_on_the_results": {"doubts": ["r²SCAN's value in the smaller cell, where this and the later corrections are taken, differs from the larger cell's by 0.93 eV."]}}, {"method": "RPA+ on r²SCAN's orbitals", "program": "dft", "how": "r²SCAN's value, plus the change from r²SCAN to exact exchange with random-phase correlation and a local short-range correction, evaluated once on r²SCAN's orbitals. That is for the whole cell of 80 sites at 500 eV, without the cores' correlation, at the one k-point (½, ½, 0).", "known_error": "It missed 5 measured barriers in oxides by 0.47 eV on average (at worst 1.16 too low). Another k-point moved its change by up to 0.24 eV in a test with a small gap, and by 0.03 or less in four others.", "barrier_eV": 3.84, "each_run_with_its_scf": ["5.7 minutes on 32 vCPUs, with 14 GiB", "5.2 minutes on 32 vCPUs, with 14 GiB"]}, {"method": "RPA+ on HSE06's orbitals", "program": "dft", "how": "HSE06's value, plus the change from HSE06 to exact exchange with random-phase correlation and a local short-range correction, evaluated once on HSE06's orbitals. That is for the whole cell of 80 sites at 500 eV, without the cores' correlation, at the one k-point (½, ½, 0).", "known_error": "It missed 5 measured barriers in oxides by 0.47 eV on average (at worst 1.16 too low). Other k-points moved its change by up to 0.05 eV in five hops in Si and Ge.", "barrier_eV": 3.83, "each_run_with_its_scf": ["6.9 minutes on 32 vCPUs, with 19 GiB", "6.7 minutes on 32 vCPUs, with 19 GiB"]}, {"method": "CCSD(T) embedded in RPA+", "program": "dft", "how": "The value in RPA+ on HSE06's orbitals, plus the change when coupled cluster with singles, doubles and perturbative triples replaces it for a region around the defect, in the same cell and at the same k-point. It keeps about 8 to 11 virtual natural orbitals for each occupied one, with an MP2 correction for more. The rest of the crystal stays in RPA+.", "known_error": "It missed 5 measured barriers in oxides by 0.46 eV on average (at worst 1.13 too low). A larger region or more virtual orbitals moved it by up to 0.03 eV in five simple closed-shell hops.", "why_null": "It wasn't run, since a region of whole shells, with all the nearest neighbours of the atoms that change, would have over about 48 occupied orbitals, the limit that was set for these machines' memory.", "barrier_eV": null}], "structures": {"about": "r²SCAN's places in the smaller cell, in Å, of the atoms near the change, at the minimum and then at the saddle, where like atoms are paired by nearness. The saddle needn't lie beside the minimum, so the arrows needn't show a single hop, and an atom's periodic image may be nearer to the guest than the place that is shown.", "unit_cell_ang": [[4.759, 0.0, 0.0], [-2.379, 4.121, 0.0], [0.0, 0.0, 12.995]], "supercell_ang": [[4.759, 8.242, 0.0], [-4.759, 8.242, 0.0], [0.0, -5.495, 8.663]], "atoms": ["P 0.00 0.00 0.00 → 0.04 0.12 0.45", "Al 2.59 1.62 2.51 → 2.56 1.65 0.83", "Al 0.19 0.33 2.59 → 1.18 0.60 2.94", "O 0.91 -1.10 -0.56 → 0.82 -1.02 -0.44", "O -1.42 0.15 -0.56 → -1.32 0.22 -0.39", "O 0.74 1.33 -0.32 → 0.89 1.47 -0.33", "O -0.51 -0.82 1.35 → -0.65 -1.07 1.49", "O 0.95 1.52 3.83 → 0.81 1.73 4.12", "O 1.80 0.14 1.75 → 1.69 0.11 1.41", "O 4.17 1.72 1.65 → 4.16 1.67 1.61", "O -0.62 1.73 1.77 → -0.42 1.37 1.69", "O 1.59 2.97 1.75 → 1.59 2.92 1.70", "O 0.79 -1.14 3.76 → 0.82 -1.02 3.71", "O 3.17 3.04 -0.49 → 3.15 2.92 -0.42", "O 3.20 0.36 3.86 → 2.97 0.29 3.79", "O -1.39 0.28 3.74 → -1.59 0.35 3.92", "O 3.38 0.22 -0.46 → 3.29 0.32 -0.42", "O 3.34 2.89 3.91 → 3.38 2.95 4.08", "Al 0.08 0.22 4.99 → -0.08 0.26 5.00", "Al 2.57 -1.15 3.03 → 2.64 -1.34 3.03", "Al 2.46 1.54 -1.35 → 2.38 1.54 -1.60", "Al -2.39 -1.21 0.36 → -2.29 -1.18 0.38", "Al 4.89 2.98 2.79 → 4.75 2.92 2.83", "Al 0.09 3.05 3.05 → 0.16 3.10 3.09", "Al 2.44 1.53 5.22 → 2.40 1.61 5.18", "Al 2.49 4.32 0.86 → 2.49 4.40 0.86", "Al 4.87 2.96 0.22 → 4.95 2.96 0.27", "Al 4.88 0.24 0.83 → 4.96 0.20 0.88", "Al -2.30 1.66 2.51 → -2.23 1.59 2.52", "Al 2.56 -1.16 0.42 → 2.51 -1.24 0.33", "Al 0.07 2.97 0.45 → 0.09 3.02 0.37", "Al 0.07 -2.58 -1.40 → 0.07 -2.48 -1.35", "Al 0.17 -2.61 2.54 → 0.09 -2.53 2.47", "Al -2.41 -1.15 3.10 → -2.35 -1.10 3.11", "O -0.64 -1.29 -2.69 → -0.72 -1.33 -2.69", "O -1.54 -2.62 -0.46 → -1.56 -2.66 -0.49", "O 4.16 4.26 1.65 → 4.13 4.22 1.65", "Al -2.27 1.62 -1.41 → -2.21 1.58 -1.33", "O 1.55 0.20 6.09 → 1.47 0.25 6.07", "O 3.97 -1.14 1.70 → 3.94 -1.17 1.68", "O 1.74 0.35 -2.68 → 1.71 0.34 -2.78", "O -2.97 0.11 1.73 → -2.96 0.11 1.75", "O 1.77 -2.41 1.71 → 1.79 -2.43 1.74", "O -0.84 1.62 -2.73 → -0.80 1.67 -2.63"]}, "run_times": ["r²SCAN single point, in the DFT code, 2 runs (81 atoms): 7 to 8 s each on 16 vCPUs (AMD EPYC).", "HSE06 single point, in the DFT code, 2 runs (81 atoms): 22 s each on 16 vCPUs (AMD EPYC).", "RPA+ single point on r²SCAN's orbitals, in the DFT code, 2 runs (81 atoms): 316 to 346 s each on 32 vCPUs (AMD EPYC).", "RPA+ single point on HSE06's orbitals, in the DFT code, 2 runs (81 atoms): 404 to 414 s each on 32 vCPUs (AMD EPYC)."]}